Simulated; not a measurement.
{"material": "amorphous SiO₂/largely crystalline HfO₂ with an oxide layer of 50% Dy and 50% La, at 3.6×10¹⁴ cations/cm²", "family": "thinner and thicker dipole layers between amorphous silica and largely crystalline hafnia", "design": {"dopant": "La", "codopant": "Dy", "share": 50, "cations": 4}, "added_cations_1e14_per_cm2": {"Dy": 1.81, "La": 1.81}, "method": "Learned potentials made this structure. NEP89 quenched the two films, and PET-MAD relaxed them, and then, with every mass set to 25 u, melted the middle of the stack at 5000 K, held it at 3200 K for 4.5 ps, cooled it to 1400 K in 9 ps and then to 100 K, and relaxed it. r²SCAN in our DFT code at 500 eV (PAW, Γ point, dipole correction) then relaxed it for up to 12 steps, towards 0.12 eV/Å. Atoms tagged 0 stayed where the potentials put them, and those tagged 2 moved as one body. The undoped stacks' and crystalline oxides' values were calculated beforehand in our DFT code, with the same PAW files. A threshold shift is the vacuum step of a blank, which is the same stack with a layer of HfO₂, less this stack's. The learned potential is poor for open 4f shells, so it melted Y in place of Dy, and only the DFT relaxation tells the two apart. There Dy is trivalent, with its 4f electrons held in the core, so their levels are left out of the gap. The blank's layer has as many cations as this one. What HSE06 adds to the blank is taken from a blank with eight. No cell was tested for whether bonds still join the silica to the hafnia.", "check_against_measurements": "At this dose the method failed its check. With La, Al and Y, mean shifts from the blank were 0.165 V off, where predicting no shift gives 0.166, though the three came out in the measured order. From the stack with no layer, which wasn't the check's zero, they were 0.05 V off. The measured values were interpolated or scaled from other doses, and the other elements and quantities are unchecked at this one. Measured with Dy alone, in other stacks: about −0.25 V from a 1 nm cap, of which an unknown share reached the interface (Van Elshocht et al., Journal of Vacuum Science and Technology B 27, 209, 2009). Measured with La alone, in other stacks: −55 mV for each 10¹⁴/cm² (Suarez-Segovia et al., IEEE Electron Device Letters), and −0.35 V from a cap of unknown dose (Sato et al., VLSI Symposium 2008).", "limits": "There is no silicon channel, gate metal or fixed charge, and the layer was put at the interface by hand. The potentials have no explicit long-range electrostatics. PET-MAD's energies favour large dipoles more than r²SCAN's do, so it probably exaggerates differences between layers. The slab's free faces can set its gap. The melt's height is fixed by an assumed volume for each oxide, which the added thickness mostly repeats.", "note": "This is one small glass. Its step scatters from glass to glass by 0.6 to 1.2 V, depending on the layer, so only the mean of many is a prediction. A state's shares are as our DFT code divides it among the atoms, and another division would give other shares.", "caution": "Some of these results are doubtful; see the notes after them.", "zero_of_the_shifts": "The blank only adds HfO₂ to HfO₂, which should shift nothing, yet its vacuum step lies 0.21 ± 0.05 V from that of the stack with no layer, for an unknown cause. So the zero of these shifts is unsure by about that much, and those from the blank were mostly more negative than the measured ones.", "threshold_shift_of_all_cells_V": {"mean": -0.312, "standard_error": 0.072, "cells": 128, "mean_from_the_stack_with_no_layer": -0.099}, "r2SCAN": {"vacuum_step_hafnia_less_silica_eV": -1.147, "slab_gap_eV": 4.449, "highest_filled_state_shares": {"O": 0.95, "Si": 0.0, "Hf": 0.05, "La": 0.0, "Dy": 0.0}, "lowest_empty_state_shares": {"O": 0.34, "Si": 0.04, "Hf": 0.36, "La": 0.25, "Dy": 0.01}, "threshold_shift_V": -1.224, "largest_force_left_eV_per_angstrom": 0.088, "dopants": {"Dy": {"effective_coordination_number": 4.68, "oxygen_bond_angstrom": 2.221, "share_of_its_oxygens_on_Si": 0.6, "share_of_its_oxygens_on_Hf": 0.7}, "La": {"effective_coordination_number": 5.22, "oxygen_bond_angstrom": 2.442, "share_of_its_oxygens_on_Si": 0.5, "share_of_its_oxygens_on_Hf": 0.75}}, "Si_O_Si_bridges": 41, "oxygens_on_one_Si": 14, "O_O_bonds": 0}, "structure_from_the_learned_potentials": {"cell_angstrom": [10.5, 10.5, 28.0], "elements": "O O Si O Si Si Si O O O O Si O O O O O O O Si O Si O Si O Si Si O O Si O Si O O O O O Si O O Si O Si Si O O Si O O O O Si Si O O O Si O Si O O O O O O O O Si O Si Si O O O O O Hf O O Hf Hf Hf O O Hf O O O O O Hf O O Hf Hf Hf Hf O O O O O Hf O Hf O O O Hf O O O O O O O Hf Hf Hf Hf Hf O Hf Hf O O O O O O Hf O O Hf O O O Hf O O Hf O O O O O La Dy O O O O La Dy", "tags": "1010111001001001011010101001001001000011101110100000010011100111011000101121211111112112222112121211112112212112222211111121211111112111122111111111111111", "positions_angstrom": [[3.428, 1.296, 9.94], [4.858, 1.587, 7.544], [4.867, 6.708, 9.408], [4.294, 5.002, 6.622], [9.132, 2.072, 12.034], [3.724, 0.862, 11.504], [0.357, 7.166, 11.383], [9.667, 4.363, 6.027], [8.791, 8.791, 8.17], [2.656, 1.149, 12.653], [9.619, 6.216, 7.69], [8.195, 3.984, 6.647], [4.001, 5.626, 10.239], [8.882, 0.385, 5.075], [7.023, 5.058, 6.291], [9.26, 2.804, 10.594], [2.601, 3.229, 5.811], [5.113, 1.692, 11.899], [6.706, 2.752, 9.973], [2.325, 1.642, 5.911], [8.903, 9.362, 13.827], [7.65, 1.052, 5.921], [1.216, 8.392, 12.129], [9.894, 7.629, 8.426], [4.26, 9.782, 11.552], [5.708, 5.776, 6.879], [1.197, 8.036, 6.15], [7.827, 6.828, 14.39], [0.794, 8.129, 7.748], [0.125, 5.529, 6.596], [5.616, 7.854, 10.27], [8.999, 10.402, 8.176], [2.305, 1.253, 7.515], [3.524, 7.024, 12.227], [0.942, 1.291, 5.169], [7.701, 0.554, 7.473], [5.988, 5.991, 8.467], [3.509, 1.893, 8.421], [6.161, 0.126, 10.076], [6.987, 9.17, 11.961], [3.002, 5.611, 11.537], [0.524, 9.231, 5.298], [5.704, 9.298, 10.947], [2.42, 7.774, 13.111], [10.034, 2.821, 17.296], [8.339, 3.732, 8.244], [0.851, 6.401, 15.292], [3.242, 3.494, 8.431], [4.696, 9.592, 6.987], [5.389, 7.23, 6.217], [7.774, 2.646, 5.868], [4.857, 0.524, 6.286], [4.173, 8.086, 6.895], [7.906, 5.041, 10.612], [3.883, 7.493, 8.389], [3.593, 0.827, 5.302], [8.065, 3.675, 9.826], [9.476, 7.167, 12.222], [8.735, 8.073, 14.857], [1.544, 5.079, 7.256], [6.196, 0.616, 5.388], [7.608, 1.335, 12.043], [3.022, 4.318, 12.44], [10.201, 7.754, 10.013], [0.556, 6.672, 5.53], [9.067, 0.004, 9.845], [1.393, 5.957, 11.12], [10.387, 0.167, 5.655], [2.803, 8.039, 6.034], [2.924, 4.26, 7.026], [6.397, 1.509, 10.911], [10.269, 0.291, 7.266], [5.105, 2.99, 19.525], [8.527, 1.113, 20.057], [6.156, 4.711, 21.101], [8.147, 8.564, 16.271], [1.881, 6.458, 22.078], [5.066, 6.451, 19.694], [1.931, 6.771, 16.499], [1.371, 6.307, 18.465], [4.673, 2.652, 16.893], [3.578, 8.201, 16.004], [1.961, 9.765, 16.468], [8.548, 8.28, 20.098], [9.566, 1.209, 21.856], [7.7, 2.992, 18.527], [3.984, 1.031, 18.142], [6.155, 1.211, 21.108], [8.352, 2.959, 22.202], [3.211, 8.209, 22.039], [7.044, 6.464, 20.483], [4.725, 2.132, 14.952], [0.353, 4.884, 15.238], [1.882, 9.955, 22.081], [4.146, 8.17, 20.235], [7.045, 2.96, 20.483], [1.557, 3.101, 18.23], [8.35, 6.453, 22.198], [7.274, 9.89, 18.427], [8.24, 4.525, 16.096], [1.147, 1.33, 18.864], [7.644, 6.468, 18.479], [9.568, 4.71, 21.843], [6.376, 4.68, 13.777], [8.92, 9.519, 11.673], [3.207, 1.207, 22.029], [0.13, 2.951, 21.139], [3.922, 8.494, 18.028], [7.045, 9.961, 20.486], [8.509, 4.736, 20.15], [2.567, 6.644, 20.182], [8.35, 9.955, 22.209], [0.129, 6.457, 21.142], [0.129, 9.955, 21.151], [6.154, 8.211, 21.11], [0.842, 4.704, 22.916], [4.103, 4.715, 20.143], [4.144, 1.274, 20.245], [5.342, 10.085, 17.7], [8.86, 4.759, 18.068], [9.694, 3.168, 15.298], [2.686, 2.952, 16.542], [9.567, 8.209, 21.851], [9.039, 8.178, 18.08], [3.209, 4.711, 22.028], [0.602, 8.175, 18.834], [6.352, 1.249, 16.931], [2.632, 9.898, 20.16], [9.839, 10.162, 17.771], [5.51, 4.363, 16.806], [6.39, 5.544, 15.475], [5.093, 9.961, 19.794], [0.841, 1.209, 22.925], [8.448, 1.238, 17.727], [8.568, 1.432, 15.614], [2.833, 8.909, 14.145], [0.344, 4.632, 18.841], [1.88, 2.956, 22.076], [0.84, 8.204, 22.923], [9.964, 6.457, 17.464], [1.368, 9.988, 18.345], [2.884, 4.804, 18.482], [0.812, 2.104, 14.645], [2.683, 2.919, 20.196], [4.839, 6.828, 15.496], [9.101, 3.236, 13.188], [0.798, 10.376, 14.466], [8.101, 5.339, 12.709], [10.326, 7.671, 15.093], [9.987, 0.714, 12.317], [1.768, 6.542, 13.949], [5.063, 9.627, 15.785], [6.484, 0.708, 14.59], [2.812, 2.915, 14.062]]}, "structure_after_r2SCAN": {"cell_angstrom": [10.5, 10.5, 28.0], "elements": "O O Si O Si Si Si O O O O Si O O O O O O O Si O Si O Si O Si Si O O Si O Si O O O O O Si O O Si O Si Si O O Si O O O O Si Si O O O Si O Si O O O O O O O O Si O Si Si O O O O O Hf O O Hf Hf Hf O O Hf O O O O O Hf O O Hf Hf Hf Hf O O O O O Hf O Hf O O O Hf O O O O O O O Hf Hf Hf Hf Hf O Hf Hf O O O O O O Hf O O Hf O O O Hf O O Hf O O O O O La Dy O O O O La Dy", "tags": "1010111001001001011010101001001001000011101110100000010011100111011000101121211111112112222112121211112112212112222211111121211111112111122111111111111111", "positions_angstrom": [[3.484, 1.334, 9.957], [4.858, 1.587, 7.544], [4.922, 6.773, 9.395], [4.294, 5.002, 6.622], [9.254, 2.246, 11.966], [3.838, 0.94, 11.517], [0.517, 7.309, 11.329], [9.667, 4.363, 6.027], [8.791, 8.791, 8.17], [2.798, 1.261, 12.689], [9.619, 6.216, 7.69], [8.195, 3.984, 6.647], [4.118, 5.657, 10.225], [8.882, 0.385, 5.075], [7.023, 5.058, 6.291], [9.328, 2.963, 10.526], [2.601, 3.229, 5.811], [5.222, 1.78, 11.914], [6.737, 2.939, 10.045], [2.325, 1.642, 5.911], [9.078, 9.645, 13.691], [7.65, 1.052, 5.921], [1.41, 8.579, 11.945], [9.894, 7.629, 8.426], [4.402, 9.872, 11.541], [5.708, 5.776, 6.879], [1.197, 8.036, 6.15], [8.006, 7.154, 14.285], [0.794, 8.129, 7.748], [0.125, 5.529, 6.596], [5.684, 7.981, 10.158], [8.999, 10.402, 8.176], [2.305, 1.253, 7.515], [3.685, 7.167, 12.118], [0.942, 1.291, 5.169], [7.701, 0.554, 7.473], [5.988, 5.991, 8.467], [3.509, 1.893, 8.421], [6.254, 0.269, 10.049], [7.164, 9.217, 11.813], [3.115, 5.737, 11.497], [0.524, 9.231, 5.298], [5.833, 9.4, 10.88], [2.601, 7.98, 12.963], [10.245, 3.201, 17.183], [8.339, 3.732, 8.244], [1.044, 6.731, 15.177], [3.242, 3.494, 8.431], [4.696, 9.592, 6.987], [5.389, 7.23, 6.217], [7.774, 2.646, 5.868], [4.857, 0.524, 6.286], [4.173, 8.086, 6.895], [8.016, 5.231, 10.551], [3.883, 7.493, 8.389], [3.593, 0.827, 5.302], [8.106, 3.828, 9.821], [9.692, 7.334, 12.248], [8.933, 8.384, 14.741], [1.544, 5.079, 7.256], [6.196, 0.616, 5.388], [7.738, 1.47, 12.006], [3.125, 4.469, 12.424], [10.228, 7.824, 9.997], [0.556, 6.672, 5.53], [9.126, 0.098, 9.799], [1.527, 6.09, 11.041], [10.387, 0.167, 5.655], [2.803, 8.039, 6.034], [2.924, 4.26, 7.026], [6.495, 1.633, 10.904], [10.269, 0.291, 7.266], [5.313, 3.426, 19.322], [8.744, 1.551, 19.889], [6.374, 5.161, 20.934], [8.376, 8.94, 16.138], [2.099, 6.908, 21.911], [5.291, 6.9, 19.525], [2.157, 7.161, 16.328], [1.604, 6.736, 18.304], [4.879, 3.104, 16.849], [3.8, 8.608, 15.862], [2.182, 10.178, 16.282], [8.768, 8.723, 19.936], [9.784, 1.659, 21.689], [7.924, 3.439, 18.383], [4.134, 1.423, 17.999], [6.372, 1.661, 20.941], [8.57, 3.409, 22.035], [3.429, 8.659, 21.872], [7.262, 6.914, 20.316], [4.932, 2.548, 14.912], [0.542, 5.21, 15.196], [2.1, 10.405, 21.914], [4.366, 8.615, 20.078], [7.263, 3.41, 20.316], [1.741, 3.526, 18.1], [8.568, 6.903, 22.031], [7.494, 10.303, 18.266], [8.444, 4.905, 15.951], [1.37, 1.753, 18.741], [7.869, 6.907, 18.313], [9.786, 5.16, 21.676], [6.527, 4.997, 13.708], [9.078, 9.642, 11.605], [3.425, 1.657, 21.862], [0.348, 3.401, 20.972], [4.105, 8.925, 17.892], [7.263, 10.411, 20.319], [8.721, 5.188, 19.989], [2.8, 7.07, 20.022], [8.568, 10.405, 22.042], [0.347, 6.907, 20.975], [0.346, 10.405, 20.984], [6.372, 8.661, 20.943], [1.06, 5.154, 22.749], [4.318, 5.172, 19.975], [4.35, 1.715, 20.086], [5.542, 10.52, 17.561], [9.076, 5.209, 17.909], [9.892, 3.492, 15.195], [2.885, 3.356, 16.432], [9.785, 8.659, 21.684], [9.291, 8.627, 17.932], [3.427, 5.161, 21.861], [0.859, 8.618, 18.666], [6.526, 1.699, 16.88], [2.859, 10.345, 20.004], [10.08, 10.594, 17.631], [5.721, 4.809, 16.74], [6.585, 5.929, 15.368], [5.316, 10.41, 19.639], [1.059, 1.659, 22.758], [8.66, 1.656, 17.625], [8.721, 1.814, 15.528], [3.005, 9.124, 13.988], [0.549, 5.074, 18.696], [2.098, 3.406, 21.909], [1.058, 8.654, 22.756], [10.199, 6.894, 17.302], [1.623, 10.431, 18.173], [3.1, 5.236, 18.31], [0.961, 2.387, 14.559], [2.9, 3.372, 20.035], [5.063, 7.245, 15.376], [9.208, 3.434, 13.102], [1.003, 10.646, 14.267], [8.27, 5.563, 12.645], [10.531, 8.008, 14.946], [10.156, 0.923, 12.185], [1.898, 6.777, 13.79], [5.259, 10.053, 15.647], [6.666, 1.157, 14.498], [2.973, 3.136, 14.058]]}, "notes_on_the_results": {"known_limit": "Where our DFT code holds a lanthanide's 4f shell in the core, it uses pslibrary's PAW files with an added f projector. That projector was set by agreement with VASP, so a repeat in VASP isn't wholly independent. "}, "run_times": ["melt and quench of 2 cells with the learned potential PET-MAD, 64 runs (154 atoms): 1,974 to 5,751 s each on 4 vCPUs (AMD EPYC, Intel Xeon).", "r²SCAN relaxation in our DFT code, 128 runs (154 atoms): 101 to 719 s each on 16 vCPUs (AMD EPYC, Intel Xeon).", "HSE06 single point in our DFT code, 4 runs (154 atoms): 476 to 935 s each on 16 vCPUs (AMD EPYC, Intel Xeon)."]}